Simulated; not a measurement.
{"formula": "NbMnPd6", "space_group": "P4/mmm", "property": "optical response and colour of a metal", "method": {"name": "r²SCAN", "program": "dft", "known_error": "In our tests on 21 metals, its reflectance near 633 nm missed the measured one by 4 percentage points in the median, but by 19 to 28 in copper, TiN and AuAl₂, and in an earlier test by 38 in VN."}, "notes": ["The spectrum is that of independent particles, without local fields or spin–orbit coupling. The free electrons' damping isn't calculated, but taken as 0.1 eV. The transitions between bands are smeared by 0.1 eV, and their lifetimes, which would smooth peaks and dips, are left out.", "A reflectance is a flat surface's at normal incidence, and the colour is that of its mirror reflection in daylight. They and ε are means over polarisations. The film is free-standing and has that mean ε, and the sunlight is AM1.5G. The sphere is far smaller than the wavelength, and a value for a range is a mean over photon energy. The dip is the lowest clear local minimum from 390 to 750 nm, and its place is only rough.", "These are the figures of the magnetic order that is given, and can change much with that order. The plasma energy and colour can be far off if the moments are false.", "The lowest plasmon is taken as the first energy at which ε₁ rises through zero with an ε₂ under 2, or under 5 if that zero is sharp. The strongest peak of energy loss can lie far higher. Over 8 eV ε₁ often grazes zero, so the plasmon can be many eV wide, and another zero could have counted. Its energy hasn't been tested against measurement.", "The remaining notes are on the crystal's structure and ground state.", "r²SCAN can give a metal moments that are too large, or that the real one lacks, and can choose the wrong order."], "caution": "The crystal's structure or ground state is in some doubt; see the notes after the results.", "values": {"unscreened_plasma_energy_of_free_electrons_eV": 3.47, "least_unscreened_plasma_energy_over_polarisations_eV": 2.2, "polarisation_of_plasmon_and_onset": "across c", "lowest_plasmon_eV": 8.7, "interband_onset_eV": null, "reflectance_percent": {"450 nm": 61, "550 nm": 64, "633 nm": 63, "650 nm": 64}, "permittivity_at_633_nm": {"ε1": 3.3, "ε2": 40}, "dip_in_reflectance": {"wavelength_nm": 420, "reflectance_percent": 61}, "interband_ε2": {"0.5 eV": 13, "0.75 eV": 19, "1 eV": 29, "1.25 eV": 40, "1.5 eV": 43, "2 eV": 39, "3 eV": 23, "5 eV": 6.6}, "colour_CIELAB": {"L*": 84, "a*": -2, "b*": 2, "C*": 3}, "sunlight_absorbed_by_an_opaque_piece_percent": 39, "daylight_through_a_10_nm_film_percent": 11, "width_of_hyperbolic_range_eV": 0.09, "absorption_of_a_small_sphere_in_water_um2_per_um3": {"400 to 700 nm": 8.9, "700 to 1350 nm": 2.3}, "mean_interband_ε2_from_800_to_2500_nm": 30}, "structure": {"cell": {"a": 3.927, "c": 7.829}, "sites": [["Nb", "1a", 0, 0, 0], ["Mn", "1b", 0, 0, 0.5], ["Pd", "1c", 0.5, 0.5, 0], ["Pd", "1d", 0.5, 0.5, 0.5], ["Pd", "4i", 0, 0.5, 0.2455]], "relaxed_in": "r²SCAN", "starting_structure": "a calculated one from the Alexandria database"}, "ground_state": {"method": "r²SCAN", "program": "dft", "energy_above_hull_meV_per_atom": 0, "magnetic_order": "ferromagnetic", "kind_of_order_is_decided_in_this_method": false}, "notes_on_the_results": {"notes": ["The free electrons' plasma energy is 3.47 eV (4.0 across c and 2.2 along c). The plasmon is given for light polarised across c, where the crystal conducts best. That polarisation's ε₁ first rises through zero at 0.60 eV, but with an ε₂ of 13 that is too damped to count as a plasmon. The lowest zero that is sharp, or has little loss, is the plasmon at 8.70 eV.", "Up to 8 eV, the mean ε₂ of the transitions between bands has a local peak of 47 at 1.7 eV. For light polarised across c, the ε₂ of the transitions between bands is already over 1 at 0.3 eV, the lowest energy that is looked at, so no onset is given. A clear window, in which it stays under 1 just above the plasmon, is looked for only where the plasmon lies under 5 eV.", "The absorption of a small sphere of it in water has no strong, clear peak between 0.5 and 5 eV, but rises to 79 μm² per μm³ by 5 eV. The sphere's plasmon needs ε₁ near −3.5 and a small ε₂.", "From 0.43 eV to 0.52 eV the crystal is hyperbolic: ε₁ is negative for one polarisation and positive for another, and in both larger in size than ε₂. The loss matters least at 0.50 eV, where ε is −22 + 18i across c and 39 + 32i along c. Its lower end is set by the positive ε₁, and just beyond it ε is 31 + 32i along c. Its upper end is set by the negative ε₁, and just beyond it ε is −14 + 16i across c.", "The remaining notes are on the crystal's structure and ground state.", "The magnetic order is undecided, since the lowest states are too close to rank with confidence."]}, "run_times": {"this_property": ["r²SCAN single point with independent-particle optics (8 atoms, 784 k-points, 78 empty bands, k·p interpolation between the k-points, spin-polarised): 36 min on 16 vCPUs (AMD EPYC)."]}}